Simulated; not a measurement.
{"formula": "Ag4TeS", "space_group": "C2/c", "property": "electric field gradients and quadrupole couplings", "method": {"name": "r²SCAN", "program": "dft", "known_error": "In our tests on 74 crystals, 83 quadrupole couplings of various elements lay typically 10% from the measured ones, and within 25% four times in five, though small ones can be far off."}, "notes": ["The gradients are for atoms at rest. Vzz is the tensor's principal value of largest size. A coupling is the size of eQVzz/h, for the isotope's tabulated quadrupole moment Q (Stone, IAEA, INDC(NDS)-0833, 2021). A site's number counts its element's sites in the structure's order.", "Spin–orbit coupling is left out, which can move the gradients at and beside Te. In our tests it moved some heavy elements' by next to nothing, and Bi's in Bi₂Se₃ by over half.", "The remaining notes are on the crystal's structure and ground state.", "r²SCAN puts Cu's and Ag's filled d levels too high, so such a compound's gap is typically 0.6 to 1.1 eV too narrow, and can close."], "caution": "Some of these results are doubtful; see the notes after them.", "structure": {"cell": {"a": 14.257, "b": 6.935, "c": 6.099, "beta": 115.69}, "sites": [["Ag", "8f", 0.0938, 0.0633, 0.9941], ["Ag", "8f", 0.1637, 0.4902, 0.6485], ["Te", "4e", 0, 0.2877, 0.25], ["S", "4c", 0.25, 0.25, 0]], "relaxed_in": "r²SCAN", "starting_structure": "a calculated one from the Alexandria database"}, "values": {"sites": {"Ag1": {"Vzz_1e21_V_per_m2": 10.6, "asymmetry": 0.47}, "Ag2": {"Vzz_1e21_V_per_m2": -6.44, "asymmetry": 0.91}, "Te": {"Vzz_1e21_V_per_m2": 15.6, "asymmetry": 0.65}, "S": {"Vzz_1e21_V_per_m2": -6.84, "asymmetry": 0.42, "Vzz_axis": "at 69° to its shortest bond (to Ag)", "isotope": "33S", "quadrupole_coupling_size_MHz": 11.5, "highest_NQR_line_MHz": 5.9}}}, "ground_state": {"method": "r²SCAN", "program": "dft", "energy_above_hull_meV_per_atom": 57, "magnetic_order": "none"}, "notes_on_the_results": {"notes": ["By Löwdin's projections, S's p orbital along the axis of Vzz holds 1.77 electrons, and the two across it 1.63 each on average. These counts move charge from anions to cations, so they compare only between sites with like neighbours, and to about 0.03 electron. In our tests an imbalance of under 0.2 electron followed the gradient poorly.", "At Ag1, Ag2 and Te, a coarser mesh of k-points may change the gradient by up to a quarter, or by 0.04 × 10²¹ V/m² where it is small.", "Where the asymmetry is near 1, Vzz's sign and axis say little."]}, "run_times": {"this_property": ["r²SCAN single point with electric field gradients, 2 runs (12 atoms): 13 s (320 k-points) and 25 s (768 k-points) on 16 vCPUs (AMD EPYC).", "r²SCAN single point (12 atoms, 320 k-points): 20 s on 16 vCPUs (AMD EPYC).", "Together these used 15 vCPU-minutes."]}}